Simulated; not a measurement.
{"formula": "Ba2TiTaO6", "space_group": "Immm", "property": "magnetic ground state among collinear orders", "method": {"name": "r²SCAN+U (U = 1.4 eV on Ti)", "program": "dft", "known_error": "On oxides and halides with a U in our tests, it told rightly whether a magnet has a net moment or is an antiferromagnet in 158 of 184, missed measured ordered moments by 0.3 μB on average, and gave an order to 10 of 11 that really have none. Its competing phases and elements may have used one too. Put on one zero, their energies agreed within 0.13 meV per atom in nine of ten, but about one magnetic run in fifty ended in another state."}, "notes": ["The moments are spins alone, and a site's is that within a sphere whose radius is about 0.4 of its atom's shortest bond.", "The values with spin–orbit coupling rest on a further run, with no atom moved and the spins started along c. All the others leave it out.", "A U can give moments to a compound with one d electron that really has none, as it does the metal SrVO₃, and VO₂, whose ions really pair.", "With a U, an order of the d orbitals can distort a crystal far more than it really does."], "caution": "Some of these results are doubtful; see the notes after them.", "values": {"magnetic_order": "antiferromagnetic", "kind_of_order_is_decided_in_this_method": true, "net_moment_μB_per_formula_unit": 0.0, "site_moments_μB": {"Ti": [0.67, -0.67]}, "with_spin_orbit": {"sizes_of_spin_moments_μB": {"Ti": 0.67}}, "without_it_on_the_same_k_points": {"sizes_of_spin_moments_μB": {"Ti": 0.67}}, "list_of_orders": [{"order": "spins opposed in 1/3 of the Ti–Ti pairs at 5.74 Å and 2/3 at 5.80 Å", "energy_meV_per_magnetic_atom": -7.4}, {"order": "spins opposed in half of the Ti–Ti pairs at 5.74 Å and 2/3 at 5.80 Å", "energy_meV_per_magnetic_atom": -5.9}, {"order": "the ground state's order (spins opposed in 2/3 of the Ti–Ti pairs at 5.74 Å and 2/3 at 5.80 Å)", "energy_meV_per_magnetic_atom": -5.6}, {"order": "spins opposed in all of the Ti–Ti pairs at 5.74 Å and none at 5.80 Å", "energy_meV_per_magnetic_atom": -5.3}, {"order": "parallel spins", "energy_meV_per_magnetic_atom": 0}]}, "structure": {"cell": {"a": 5.701, "b": 5.788, "c": 8.22}, "sites": [["Ba", "4i", 0, 0, 0.2483], ["Ti", "2b", 0, 0.5, 0.5], ["Ta", "2d", 0.5, 0, 0.5], ["O", "4j", 0.5, 0, 0.2569], ["O", "8n", 0.2481, 0.255, 0]], "relaxed_in": "r²SCAN+U (U = 1.4 eV on Ti)", "starting_structure": "a calculated one from the Open Quantum Materials Database"}, "ground_state": {"method": "r²SCAN+U", "program": "dft", "energy_above_hull_meV_per_atom": 0}, "notes_on_the_results": {"notes": ["By their coarse meshes of k-points, the list's energies can be several meV off.", "The crystal's relaxation began in space group Fm-3m with 10 atoms in the primitive cell, and didn't keep that symmetry.", "Spins are parallel out to 5.70 Å, and opposed in 4/5 of the Ti–Ti pairs at 5.78 Å and in none at 8.12 Å. The spins form alternating (001) layers, 4.1 Å apart. In the usual cubic axes of the undistorted crystal, they are (100) layers.", "This is the lowest state found from eight collinear starts. The list's distances and energies, per Ti, are from rougher runs with fewer k-points, on the structure to which parallel spins first relaxed. With the two compared states relaxed and with the full k-points, this state lies 16.2 meV per Ti below parallel spins. The order that is lowest in the list ends 5.0 meV per Ti above this one. The list leaves out further states, from −5.2 up.", "This order ends lower than in the list, after a relaxation that strains the crystal by up to 1.1%.", "Parallel spins gain 5.6 meV per Ti by a distortion that changes the crystal's symmetry, to which an opposed order led, and the comparison allows for that.", "The electrons with a U may settle in several states, and this is the lowest that a search found in this cell. The orbitals with a U have less symmetry than the starting structure, and the atoms were free to follow. A run that starts from free atoms' orbitals, with high parallel spins, ends instead in a metal. That lies 7 meV per atom above the lowest state that a search of the orbitals finds, with both on a starting guess that a learned potential had relaxed and DFT hadn't."]}}